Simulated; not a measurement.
{"formula": "SrIrPdSi2", "space_group": "I-4m2", "property": "Mössbauer parameters", "of": {"nucleus": "193Ir"}, "method": {"name": "r²SCAN", "program": "dft", "known_error": "These runs use's own PAW data, which differ from the ground state's."}, "notes": ["Spin–orbit coupling is left out, which can move the gradients at and beside Ir. In our tests it moved some heavy elements' by next to nothing, and Bi's in Bi₂Se₃ by over half."], "structure": {"cell": {"a": 4.183, "c": 10.357}, "sites": [["Sr", "2a", 0, 0, 0], ["Ir", "2c", 0, 0.5, 0.25], ["Pd", "2d", 0, 0.5, 0.75], ["Si", "4e", 0, 0, 0.3698]], "relaxed_in": "r²SCAN", "starting_structure": "a calculated one from the Open Quantum Materials Database"}, "values": {"sites": {"Ir": {"isomer_shift_mm_per_s": 0.15, "quadrupole_splitting_mm_per_s": -1.8, "Vzz_1e21_V_per_m2": -11.7, "asymmetry": 0, "Vzz_axis": "along c"}}}, "ground_state": {"method": "r²SCAN", "program": "dft", "energy_above_hull_meV_per_atom": 52, "magnetic_order": "none"}, "notes_on_the_results": {"notes": ["The parameters are for atoms at rest. Velocities are for the γ ray of 73 keV. The splitting has the sign of eQVzz, for the ground level's tabulated quadrupole moment Q of +751 mb (Stone, IAEA, INDC(NDS)-0833, 2021).", "By Löwdin's projections in the DFT code, Ir's d orbitals hold 8.11 electrons, and dxy + dx²−y² − (dxz + dyz)/2 − dz² is −0.16, with z along the axis of Vzz. These counts move charge from anions to cations, so they compare only between sites with like neighbours, and to about 0.03 electron. A positive imbalance makes Vzz more positive, but uneven p orbitals, which aren't counted, often outweigh it.", "The isomer shift is against Ir metal, from the density at the nucleus by a straight line that is fitted to the measured shifts of 7 sites. So few sites make the known error itself unsure, and five of them are complex ions, which we calculated in salts of our own choice."]}, "run_times": {"this_property": ["r²SCAN single point with electric field gradients (5 atoms, 4,608 k-points): 96 s on 4 vCPUs (Intel Xeon).", "r²SCAN single point with electric field gradients on a coarser k-mesh as a check (5 atoms, 2,025 k-points): 13 s on 4 vCPUs (Intel Xeon).", "r²SCAN single point (5 atoms, 972 k-points): 13 s on 4 vCPUs (AMD EPYC).", "Together these used 8.1 vCPU-minutes."]}}